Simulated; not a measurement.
{"formula": "SrPbO3", "space_group": "Pnma", "property": "Seebeck coefficient against doping and temperature", "of": {"carriers": "holes"}, "method": {"name": "Boltzmann equation at a constant relaxation time, on HSE06's bands with spin–orbit coupling, as our own script fitted them to its levels and r²SCAN's", "program": "The DFT code and BoltzTraP2 26.3.1", "known_error": "In our tests on 16 doped crystals with gaps under 1 eV in r²SCAN, it missed 66 measured coefficients by 20 μV/K in the median, and nine in ten by under 70."}, "notes": ["BoltzTraP2 interpolated the bands from 199 k-points that symmetry leaves distinct, and misses further points near the edges by about 3 meV.", "Each mass is that of one parabolic band with as many holes and the same conductivity or Seebeck coefficient.", "The values without an axis are for grains of all orientations side by side.", "While one sign of carrier conducts, the coefficient depends on how the relaxation time changes with energy, and not on its length. The second set of values has scattering in proportion to the density of states, which in doped crystals missed measurements by more, nearly always falling short, and sometimes had the wrong sign.", "Doping only moves the Fermi level in the static crystal's bands, which is crude at 10²¹ per cm³. Phonon drag and polarons are left out, and whether the crystal can be so doped or so heated isn't calculated."], "caution": "Some of these results are doubtful; see the notes after them.", "structure": {"cell": {"a": 6.013, "b": 8.355, "c": 5.876}, "sites": [["Sr", "4c", 0.0491, 0.25, 0.4875], ["Pb", "4a", 0, 0, 0], ["O", "4c", 0.4639, 0.25, 0.597], ["O", "8d", 0.2045, 0.5511, 0.7016]], "relaxed_in": "r²SCAN", "starting_structure": "a measured one from the Crystallography Open Database"}, "values": {"net_doping_per_cm3": [1e+18, 1e+19, 1e+20, 1e+21], "seebeck_coefficient_microvolt_per_K": {"300 K": [651, 454, 267, 103], "600 K": [742, 543, 346, 155], "900 K": [774, 579, 381, 184]}, "seebeck_coefficient_with_scattering_by_density_of_states_microvolt_per_K": {"300 K": [531, 336, 167, 82], "600 K": [677, 479, 288, 128], "900 K": [662, 536, 340, 154]}, "seebeck_coefficient_by_axis_microvolt_per_K": {"a": {"300 K": [630, 433, 248, 94], "600 K": [730, 532, 336, 150], "900 K": [769, 574, 376, 182]}, "b": {"300 K": [729, 530, 326, 123], "600 K": [771, 572, 373, 168], "900 K": [787, 593, 394, 191]}, "c": {"300 K": [641, 444, 257, 94], "600 K": [732, 534, 337, 148], "900 K": [768, 573, 376, 181]}}, "conductivity_over_relaxation_time_1e18_per_ohm_m_s": {"300 K": [0.029, 0.29, 2.8, 26], "600 K": [0.026, 0.26, 2.6, 24], "900 K": [0.023, 0.23, 2.3, 21]}, "conductivity_over_relaxation_time_by_axis_1e18_per_ohm_m_s": {"a": {"300 K": [0.041, 0.41, 3.8, 31], "600 K": [0.032, 0.32, 3.1, 28], "900 K": [0.027, 0.27, 2.7, 25]}, "b": {"300 K": [0.015, 0.16, 1.7, 23], "600 K": [0.021, 0.21, 2.1, 22], "900 K": [0.02, 0.2, 2.0, 20]}, "c": {"300 K": [0.03, 0.3, 2.9, 25], "600 K": [0.025, 0.25, 2.4, 22], "900 K": [0.021, 0.21, 2.1, 19]}}, "undoped_seebeck_coefficient_microvolt_per_K": {"900 K": -310}, "undoped_seebeck_coefficient_with_scattering_by_density_of_states_microvolt_per_K": {"900 K": -761}, "undoped_seebeck_coefficient_by_axis_microvolt_per_K": {"a": {"900 K": -309}, "b": {"900 K": -340}, "c": {"900 K": -280}}, "undoped_conductivity_over_relaxation_time_1e18_per_ohm_m_s": {"900 K": 0.0023}, "undoped_conductivity_over_relaxation_time_by_axis_1e18_per_ohm_m_s": {"a": {"900 K": 0.0027}, "b": {"900 K": 0.0021}, "c": {"900 K": 0.002}}, "undoped_carriers_of_each_sign_per_cm3": {"900 K": 2.7e+16}, "fermi_level_below_the_valence_band_top_eV": {"300 K": [-0.12, -0.06, 0.01, 0.1], "600 K": [-0.31, -0.19, -0.06, 0.08], "900 K": [-0.52, -0.34, -0.16, 0.05]}, "conductivity_mass_in_electron_masses": {"300 K": [0.98, 0.98, 1.0, 1.1], "600 K": [1.1, 1.1, 1.1, 1.2], "900 K": [1.2, 1.2, 1.2, 1.3]}, "seebeck_mass_in_electron_masses": {"300 K": [3.4, 3.4, 3.6, 3.7], "600 K": [3.4, 3.4, 3.4, 3.2], "900 K": [3.0, 3.0, 3.0, 2.8]}, "highest_power_factor_over_relaxation_time_1e10_W_per_m_K2_s": {"300 K": 30, "600 K": 59, "900 K": 72}, "doping_at_that_power_factor_per_cm3": {"300 K": 5e+20, "600 K": 8e+20, "900 K": 1e+21}, "seebeck_coefficient_at_that_power_factor_microvolt_per_K": {"300 K": 145, "600 K": 171, "900 K": 184}, "gap_of_these_bands_eV": 1.36}, "ground_state": {"method": "r²SCAN", "program": "dft", "energy_above_hull_meV_per_atom": 0, "magnetic_order": "none"}, "notes_on_the_results": {"notes": ["The bands are r²SCAN's, corrected by a fit to HSE06's own levels at 50 k-points. Near the edges the fit misses a point that is left out of it by about 16 meV, on average.", "The bands have a gap of 1.36 eV, against a gap of 0.99 eV in r²SCAN with spin–orbit coupling.", "Within 0.3 eV of their top, the valence bands have maxima at Γ (one valley), at the zone-boundary point k = (0, 0.5, 0) (one valley, 0.04 eV lower), at the zone-boundary point k = (0.5, 0, 0.5) (one valley, shared by 2 bands, 0.04 eV lower) and at Γ (one valley, 0.11 eV lower). Here k is in the reciprocal axes of the conventional cell. Near the valence band's top the fit misses one of HSE06's own levels by 44 meV, so a valley there may be only the fit's, and the holes' masses and coefficients may be well off. Valleys with a barrier of under 15 meV between them count as one.", "At 900 K and light doping, the undoped crystal's own electrons and holes shrink the second set's values, which then hang on the gap.", "The undoped values hang on the gap, and the coefficient above all on the assumption that electrons and holes have the same relaxation time. At 900 K they hold only for a perfect crystal, since a real one's defects can outnumber so few carriers. At 300 and 600 K the gap is too wide for the sums to give them.", "The highest power factor is sought among the dopings of 10¹⁷ to 10²¹ per cm³ that give the coefficient the carriers' own sign, and leave the Fermi level within 0.5 eV of the gap. At 900 K it is still rising at one of those limits.", "The remaining notes are on the crystal's structure and ground state.", "Learned potentials relaxed some other structures of this formula and put them higher, and DFT didn't calculate them, so one may still be lower.", "At its size, the gap in r²SCAN is typically 20 to 40% too narrow, by our tests, and can be under half the real one."]}, "run_times": {"this_property": ["r²SCAN+SOC single point with band energies, 7 runs (20 atoms, 36 k-points): from 15 s (bands at 4 k-points) to 79 s (bands at 55 k-points) on 16 vCPUs (Intel Xeon), summing to 5.0 min.", "Gaussian-process model of a hybrid's correction to the bands, 4 runs: 1 to 2 s each on 4 vCPUs (AMD EPYC), summing to 6 s.", "HSE06+SOC single point with band energies, 4 runs (20 atoms, 18 k-points, light settings): from 78 s (bands at 9 k-points) to 3.1 min (bands at 12 k-points) on 32 vCPUs (Intel Xeon), summing to 7.8 min.", "BoltzTraP2, band interpolation and Boltzmann transport (20 atoms, 16 bands, 199 irreducible k-points): 3 s on 4 vCPUs (AMD EPYC).", "BoltzTraP2, band interpolation and search for valleys (20 atoms, 16 bands, 199 irreducible k-points): 2 s on 4 vCPUs (AMD EPYC).", "Together these used 5.5 vCPU-hours."]}}